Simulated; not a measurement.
{"material": "amorphous B₇₆Si₁₉H₅ at 1.987 g/cm³", "family": "covalent amorphous films", "design": {"base": "B", "second": "H", "second_percent": 5, "third": "Si", "third_percent": 19, "fourth": null, "fourth_percent": 0, "packing": 84}, "nominal_atomic_percent": {"B": 76.0, "H": 5.0, "Si": 19.0}, "method": "One cell of this glass, which learned potentials quenched from the melt and DFT then relaxed. One cell's values scatter about the glass's. Springs hindered gas molecules from forming while it was hot, and where there is Si they also hinder any O from bonding to C or H. The density is an input. So fast a quench leaves far more dangling bonds than a real film has, and the composition may really crystallise or unmix. VASP then calculated the cells in r²SCAN+rVV10 at one k-point, without spin. A cell counts as relaxed if no force is over 0.15 eV/Å. A learned potential proposes how the ions follow a strain or a field, and directions in which it slides are pinned. That can leave one cell's modulus a fifth too high. The moduli are Voigt's averages, an upper bound. Neighbours are counted within 0.4 Å of the sum of their covalent radii but not across four-membered rings, and their means are over the atoms other than hydrogen. The mean bond length averages each kind of bond's median, and leaves out bonds to hydrogen. The formation energy is from the elements' crystals and molecules, whose runs had their own cutoff and k-meshes, with no correction. The electrons' responses are plain r²SCAN's. The spectrum is of independent electrons on a finer mesh, with the empty bands raised by HSE06's shift. The index is at 633 nm, from ε∞ in a finite field, with that spectrum's dispersion. A defect's absorption can pull a cell's index below √ε∞.", "check_against_measurements": {"summary": "Against measurements on deposited films, at their measured densities, this method's mean error, and its root-mean-square error in a change, were: Young's modulus 15% high and 31% (9 cases, and 4 with no value); index 31% high and 76% (10 cases, and 7 with no value); dielectric constant κ 4% low and 23% (13 cases, and 1 with no value). Over amorphous materials of all sorts, they were 1% high and 2% for 50 bond lengths, and 1% high and 13% for 53 coordination numbers. The index did no better than predicting no change. No formation energy or thermal conductivity was compared.", "properties": {"Young's modulus": {"bar": "missed, with an error in a change of 31%, against a bar of 22% and 143% for predicting no change", "least_change_taken_as_resolved": "37%"}, "dielectric constant κ": {"bar": "missed, with an error in a change of 23%, against a bar of 15% and 40% for predicting no change", "least_change_taken_as_resolved": "27%"}, "mean bond length": {"bar": "missed, with an error in a change of 2.7% among films, against a bar of 2% and 22% for predicting no change", "least_change_taken_as_resolved": "4%"}, "mean coordination number": {"bar": "missed, with an error in a change of 13% (15% among films), against a bar of 10% and 69% for predicting no change", "least_change_taken_as_resolved": "17%"}}, "failed": {"refractive index": "an error in a change of 76%, against a bar of 3.5% and 18% for predicting no change"}}, "atoms_in_the_cell": {"B": 79, "H": 5, "Si": 20}, "density_g_per_cm3": 1.987, "youngs_modulus_gpa": 171.31, "mean_coordination": 5.485, "mean_bond_length_angstrom": 1.883, "formation_energy_ev_per_atom": 0.261, "pressure_gpa": -3.204, "bulk_modulus_gpa": 93.97, "shear_modulus_gpa": 71.608, "failures": [], "structure_from_the_learned_potential": {"cubic_cell_side_angstrom": 10.589, "positions_angstrom": {"B": [[8.41, 4.588, 10.296], [3.917, 9.276, 7.9], [9.558, 1.637, 2.819], [9.627, 6.653, 7.547], [0.149, 1.774, 1.414], [5.49, 6.29, 0.117], [6.385, 7.917, 5.252], [6.533, 2.686, 1.156], [7.129, 10.251, 1.803], [7.836, 3.782, 7.565], [2.054, 9.453, 10.127], [3.02, 0.312, 10.148], [8.314, 3.67, 1.239], [6.901, 8.67, 9.991], [5.165, 0.262, 2.167], [3.995, 5.493, 10.272], [4.123, 0.23, 8.798], [10.331, 5.252, 7.629], [7.853, 9.844, 0.26], [4.556, 5.57, 1.317], [3.772, 9.33, 9.729], [5.069, 4.111, 2.104], [9.633, 7.704, 9.78], [7.646, 0.186, 4.701], [8.977, 0.014, 9.681], [5.51, 9.143, 2.229], [7.759, 5.316, 1.193], [2.254, 9.338, 7.224], [0.512, 0.772, 2.869], [7.123, 4.145, 9.171], [7.101, 8.585, 2.763], [8.737, 2.295, 7.501], [0.885, 3.735, 9.999], [8.293, 9.721, 3.253], [5.759, 6.494, 5.998], [10.107, 9.188, 9.029], [6.915, 4.159, 2.231], [9.552, 9.32, 0.206], [8.014, 0.804, 2.973], [3.257, 0.254, 7.284], [7.123, 5.782, 9.892], [5.203, 1.361, 3.546], [1.344, 0.433, 9.496], [8.321, 8.112, 0.262], [1.543, 0.308, 7.688], [6.528, 1.366, 2.232], [4.663, 2.853, 0.688], [9.647, 3.117, 3.842], [9.915, 4.463, 9.421], [3.606, 4.231, 0.896], [1.555, 1.559, 4.077], [2.672, 1.21, 8.66], [5.131, 10.17, 3.742], [5.901, 2.841, 10.006], [0.031, 1.422, 10.233], [4.202, 3.8, 9.815], [1.861, 1.709, 2.268], [9.685, 3.714, 7.799], [8.948, 7.963, 8.155], [10.298, 2.816, 9.161], [7.467, 8.867, 4.452], [6.066, 9.632, 5.167], [9.713, 3.163, 2.049], [2.08, 3.112, 3.463], [0.751, 3.094, 4.717], [7.439, 2.456, 8.639], [10.391, 1.583, 4.425], [7.851, 7.28, 9.386], [7.215, 8.564, 8.284], [6.119, 5.586, 1.671], [7.281, 10.166, 9.187], [7.724, 2.922, 10.354], [8.931, 1.763, 9.443], [5.498, 5.063, 9.3], [6.893, 1.693, 3.997], [2.593, 8.466, 8.749], [5.848, 0.705, 5.044], [5.746, 8.572, 3.842], [1.118, 9.476, 8.632]], "H": [[0.746, 0.863, 6.993], [2.323, 0.946, 4.746], [4.832, 6.279, 5.25], [1.674, 8.919, 0.542], [1.973, 8.761, 6.217]], "Si": [[9.07, 0.941, 5.945], [0.471, 6.136, 9.409], [5.614, 8.36, 7.109], [2.467, 3.204, 8.729], [2.761, 6.483, 8.981], [7.636, 3.605, 4.103], [8.758, 9.942, 7.699], [8.008, 7.098, 1.871], [10.028, 9.88, 2.161], [0.967, 3.767, 6.771], [4.114, 3.216, 3.743], [4.608, 5.569, 7.509], [5.137, 8.379, 0.299], [4.788, 1.383, 6.627], [5.955, 1.041, 8.814], [4.62, 3.653, 6.081], [1.616, 3.58, 1.348], [6.805, 4.655, 6.038], [0.391, 4.565, 3.195], [3.602, 1.173, 1.215]]}}, "structure_relaxed_by_dft": {"cubic_cell_side_angstrom": 10.589, "positions_angstrom": {"B": [[8.386, 4.614, 10.299], [3.939, 9.317, 7.91], [9.556, 1.605, 2.815], [9.596, 6.596, 7.518], [0.131, 1.712, 1.401], [5.478, 6.323, 0.078], [6.358, 7.864, 5.204], [6.571, 2.667, 1.155], [7.186, 10.237, 1.796], [7.811, 3.763, 7.556], [2.047, 9.433, 10.121], [2.993, 0.308, 10.186], [8.241, 3.635, 1.229], [6.913, 8.682, 9.976], [5.105, 0.283, 2.176], [4.005, 5.485, 10.211], [4.112, 0.232, 8.866], [10.313, 5.204, 7.704], [7.889, 9.845, 0.256], [4.565, 5.639, 1.276], [3.771, 9.332, 9.739], [5.041, 4.201, 2.144], [9.659, 7.684, 9.781], [7.653, 0.192, 4.694], [9.058, 10.587, 9.667], [5.531, 9.209, 2.144], [7.737, 5.311, 1.2], [2.281, 9.371, 7.209], [0.509, 0.746, 2.879], [7.085, 4.139, 9.163], [7.065, 8.6, 2.738], [8.647, 2.28, 7.423], [0.883, 3.867, 10.113], [8.318, 9.729, 3.286], [5.763, 6.525, 6.087], [10.128, 9.148, 9.003], [6.883, 4.124, 2.23], [9.577, 9.292, 0.203], [8.007, 0.784, 2.96], [3.287, 0.291, 7.31], [7.106, 5.79, 9.843], [5.241, 1.418, 3.497], [1.338, 0.419, 9.49], [8.336, 8.097, 0.242], [1.557, 0.329, 7.693], [6.537, 1.371, 2.244], [4.622, 2.844, 0.679], [9.662, 3.109, 3.879], [9.898, 4.477, 9.457], [3.628, 4.268, 0.945], [1.547, 1.549, 4.074], [2.681, 1.215, 8.7], [5.17, 10.158, 3.727], [5.892, 2.856, 10.005], [10.529, 1.35, 10.229], [4.211, 3.799, 9.853], [1.84, 1.718, 2.259], [9.668, 3.637, 7.89], [8.958, 7.945, 8.128], [10.407, 2.835, 9.238], [7.437, 8.814, 4.413], [6.023, 9.607, 5.189], [9.61, 3.164, 2.115], [2.074, 3.114, 3.471], [0.73, 3.065, 4.726], [7.443, 2.439, 8.622], [10.394, 1.55, 4.433], [7.851, 7.286, 9.367], [7.229, 8.59, 8.267], [6.114, 5.559, 1.608], [7.318, 10.186, 9.179], [7.717, 2.936, 10.322], [8.955, 1.791, 9.361], [5.467, 5.024, 9.232], [6.887, 1.707, 3.971], [2.615, 8.466, 8.724], [5.879, 0.69, 5.058], [5.751, 8.567, 3.813], [1.132, 9.47, 8.599]], "H": [[0.767, 0.909, 7.01], [2.329, 0.938, 4.74], [4.827, 6.261, 5.34], [1.63, 8.878, 0.508], [2.012, 8.824, 6.178]], "Si": [[9.066, 0.899, 5.94], [0.499, 6.118, 9.471], [5.63, 8.453, 7.056], [2.414, 3.195, 8.8], [2.768, 6.48, 8.907], [7.629, 3.614, 4.119], [8.801, 9.912, 7.68], [7.952, 7.111, 1.854], [10.083, 9.785, 2.196], [0.918, 3.657, 6.86], [4.128, 3.216, 3.748], [4.572, 5.564, 7.438], [5.125, 8.398, 0.298], [4.83, 1.4, 6.609], [5.953, 1.049, 8.759], [4.682, 3.64, 6.034], [1.69, 3.664, 1.416], [6.84, 4.709, 6.063], [0.371, 4.654, 3.257], [3.571, 1.169, 1.251]]}}, "run_times": ["melt and quenches on learned NEPs in LAMMPS, and an anneal on PET-MAD-S 1.6, 6 runs (101 to 104 atoms): 5,198 to 5,326 s each on 4 vCPUs (AMD EPYC).", "r²SCAN+rVV10 relaxation in VASP, 6 runs (101 to 104 atoms): 459 to 1,409 s each on 16 vCPUs (AMD EPYC, Intel Xeon).", "r²SCAN response to a field in VASP, 3 runs (104 atoms): 425 to 1,667 s each on 16 vCPUs (AMD EPYC, Intel Xeon).", "a step, with no result, 2 runs: 2,999 to 5,536 s each on 16 vCPUs (AMD EPYC, Intel Xeon).", "r²SCAN+rVV10 force constants in VASP, 3 runs (104 atoms): 327 to 569 s each on 16 vCPUs (Intel Xeon).", "r²SCAN+rVV10 elastic constants in VASP, 6 runs (101 to 104 atoms): 642 to 1,523 s each on 16 vCPUs (AMD EPYC, Intel Xeon).", "HSE06 levels in VASP, 4 runs (101 to 104 atoms): 39 to 74 s each on 16 vCPUs (AMD EPYC, Intel Xeon).", "r²SCAN optical spectrum in VASP, 4 runs (101 to 104 atoms): 217 to 264 s each on 16 vCPUs (AMD EPYC, Intel Xeon).", "r²SCAN response to a field in VASP, with no result: 2,453 s on 16 vCPUs (Intel Xeon)."]}